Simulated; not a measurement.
{"formula": "Ba3Gd2P4S16", "space_group": "Pbcn", "property": "a calculation that gave no result", "of": "relaxed structure and ground state", "method": {"name": "AM05", "program": "VASP 6.6.1", "in_general": "The crystal is relaxed with density functional theory in VASP, a plane-wave PAW code, using AM05, a GGA functional, with spin. DFT starts from a learned potential's guess (PET-MAD or PET-OMat) where that lies near the starting structure, and from the starting structure too where the guess goes far. A few collinear magnetic orders are tried wherever a moment survives, and the relaxation keeps the starting symmetry unless such an order lowers it. All this is at 0 K, for perfectly ordered crystals, without zero-point energy, spin–orbit coupling, a Hubbard U or long-range dispersion forces. VASP gives the energies, forces and stresses, and our own optimiser moves the atoms and the cell, with the stress corrected for the finite cutoff."}, "notes": ["Its times may leave out other runs that it had begun."], "structure": {"relaxed_in": null, "starting_structure": "a measured one from the Crystallography Open Database", "before_relaxation": {"space_group": "Pbcn", "cell": {"a": 19.127, "b": 10.28, "c": 12.648}, "sites": [["Ba", "4c", 0, 0.1196, 0.25], ["Ba", "8d", 0.2279, 0.2108, 0.6111], ["Gd", "8d", 0.0737, 0.3714, 0.8871], ["P", "8d", 0.1032, 0.4957, 0.1396], ["P", "8d", 0.131, 0.0597, 0.9517], ["S", "8d", 0.0167, 0.3871, 0.1005], ["S", "8d", 0.032, 0.1165, 0.9139], ["S", "8d", 0.0699, 0.3188, 0.6674], ["S", "8d", 0.1464, 0.0685, 0.1126], ["S", "8d", 0.1505, 0.1185, 0.3946], ["S", "8d", 0.1529, 0.4325, 0.2688], ["S", "8d", 0.1688, 0.4931, 0.5148], ["S", "8d", 0.193, 0.205, 0.8859]]}}, "notes_on_the_results": {"notes": ["It was stopped before it finished."]}, "run_times": {"this_calculation": ["The learned potential PET-OMat, first guess at the structure, which DFT may not use (100 atoms): 11 s on 4 vCPUs (AMD EPYC).", "VASP, AM05 single point, 8 runs (100 atoms, spin-polarised): from 37 min (4 k-points, light settings) to 2.7 h (12 k-points) on 32 vCPUs, summing to 10 h.", "The learned potential PET-OMat, finite-difference Hessian to precondition DFT's relaxation (100 atoms): 23 s on 4 vCPUs (AMD EPYC).", "VASP, AM05 relaxation (100 atoms, 4 k-points, spin-polarised, 3 steps): 2.9 h on 32 vCPUs (AMD EPYC).", "VASP, AM05 single point with band energies, unfinished (100 atoms, 12 k-points, spin-polarised): 10 h on 32 vCPUs (AMD EPYC).", "Together these used 738 vCPU-hours."]}}